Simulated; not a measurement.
{"formula": "Na3AmF6", "space_group": "P2_1/c", "property": "magnetic ground state among collinear orders", "method": {"name": "r²SCAN", "program": "dft", "known_error": "On compounds of Ce, Yb and the actinides in our tests, it told rightly whether a magnet has a net moment or is an antiferromagnet in 29 of 41, and gave moments to 30 of 43 that have no magnetic order."}, "notes": ["The moments are spins alone, and a site's is that within a sphere whose radius is about 0.4 of its atom's shortest bond.", "The values with spin–orbit coupling rest on a further run, with no atom moved and the spins started along c. All the others leave it out.", "Nearly all the compounds of Am from which the hull is built are copies of like elements' compounds, so a missing competing phase is likelier than usual.", "A partly filled 5f shell has several states in r²SCAN, and a calculation can end in one that is up to 0.1 eV per atom above the lowest, with another gap and another ranking of the magnetic orders. In our tests against measurement, r²SCAN bound trivalent americium too weakly, by about 0.8 eV for each Am atom, and tetravalent by 0.4. So it can make americium divalent where it really isn't.", "The moments on americium are the spins alone, without the orbital moment. In trivalent americium, the usual kind, the orbital moment cancels the spin, so americium may really have no moment.", "r²SCAN puts the filled 5f levels of americium too high and the empty ones too low, so the real gap may be much wider than r²SCAN's, as it was by 1.5 to 2 eV in our tests of three dioxides.", "With spin–orbit coupling a gap in r²SCAN is usually too narrow, so it needn't be nearer the real one than the gap without."], "caution": "Some of these results are doubtful; see the notes after them.", "values": {"magnetic_order": "ferromagnetic", "kind_of_order_is_decided_in_this_method": false, "net_moment_μB_per_formula_unit": 6.0, "magnetisation_T": 0.48, "site_moments_μB": {"Am": 5.36}, "with_spin_orbit": {"sizes_of_spin_moments_μB": {"Am": 5.18}, "net_spin_moment_μB_per_formula_unit": 5.83}, "without_it_on_the_same_k_points": {"sizes_of_spin_moments_μB": {"Am": 5.36}, "net_spin_moment_μB_per_formula_unit": 6.0}, "list_of_orders": [{"order": "parallel spins", "energy_meV_per_magnetic_atom": 0}, {"order": "spins opposed in 1/3 of the Am–Am pairs at 5.79 Å, none at 5.92 Å and all at 6.14 Å", "energy_meV_per_magnetic_atom": 0.1}, {"order": "spins opposed in 1/3 of the Am–Am pairs at 5.79 Å, none at 5.92 Å and half at 6.14 Å", "energy_meV_per_magnetic_atom": 0.2}, {"order": "spins opposed in 2/3 of the Am–Am pairs at 5.79 Å, none at 5.92 Å and half at 6.14 Å", "energy_meV_per_magnetic_atom": 0.2}, {"order": "spins opposed in all of the Am–Am pairs at 5.79 Å, none at 5.92 Å and none at 6.14 Å", "energy_meV_per_magnetic_atom": 0.4}]}, "structure": {"cell": {"a": 5.792, "b": 5.919, "c": 9.953, "beta": 120.65}, "sites": [["Na", "2a", 0, 0, 0], ["Na", "4e", 0.2027, 0.0552, 0.7386], ["Am", "2d", 0.5, 0, 0.5], ["F", "4e", 0.1171, 0.1946, 0.4235], ["F", "4e", 0.204, 0.7073, 0.4059], ["F", "4e", 0.4233, 0.1103, 0.2577]], "relaxed_in": "r²SCAN", "starting_structure": "a guess, made by putting other elements into a known structure and scaling its cell"}, "ground_state": {"method": "r²SCAN", "program": "dft", "energy_above_hull_meV_per_atom": 97}, "notes_on_the_results": {"notes": ["By their coarse meshes of k-points, the list's energies can be several meV off.", "The lowest orders that were compared lie within 1 meV per magnetic atom of each other, so in this method the crystal would order only below about 10 K, if at all, unless other pairs of spins couple more strongly.", "The magnetic order is undecided, since the lowest states are too close to rank with confidence. One of them has opposed spins and no net moment, and the values are for another.", "This is the lowest state found from 13 collinear starts. The list's distances and energies, per Am, are from rougher runs with fewer k-points, on the structure relaxed from parallel spins. With the full k-points, and relaxed only where that promised a gain, the best other state lies within 0.1 meV per Am of it. The list leaves out further states, from +0.2 up."]}}